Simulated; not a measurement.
{"material": "amorphous In₇₀Ge₂₅Sn₅ oxide", "family": "amorphous oxide semiconductors", "design": {"base": "In", "second": "Ge", "second_percent": 25, "third": "Sn", "third_percent": 5, "fourth": null, "fourth_percent": 0}, "nominal_atomic_percent": {"Ge": 9.43, "In": 26.42, "O": 62.26, "Sn": 1.89}, "method": "One cell of this glass, which learned potentials quenched from the melt and DFT then relaxed. One cell's values scatter about the glass's. Springs kept the hot anions from pairing. So fast a quench leaves more disorder than a real glass has, and the composition may really crystallise or unmix. VASP then calculated the cells in r²SCAN+rVV10 at one k-point, without spin. A cell counts as relaxed if no force is over 0.15 eV/Å. A learned potential proposes how the ions follow a strain or a field, and directions in which it slides are pinned. That can leave one cell's modulus a fifth too high. The moduli are Voigt's averages, an upper bound. Neighbours are counted within 1.32 times the cation's usual distance to its three nearest anions, and their means are over the cations. The mean bond length averages each kind of bond's median. The formation energy is from the elements' crystals and molecules, whose runs had their own cutoff and k-meshes, with no correction. The electrons' responses are plain r²SCAN's. ε∞ is from our DFT code, by perturbation theory on a 3×3×3 mesh, with the cells as VASP had relaxed them. The ions' part of κ is VASP's, with Born charges from a finite field at one k-point. The spectrum is VASP's, of independent electrons on a 3×3×3 mesh, with the empty bands raised by HSE06's shift. Tauc's line is fitted where α is 30,000 to 200,000 per cm, and no gap is given where it ends well below the cells' lowest transitions. The index is at 633 nm, from our DFT code's ε∞, with that spectrum's dispersion.", "check_against_measurements": {"summary": "Against measurements on dense films and bulk glasses of oxides and oxynitrides, this method's mean error, and its root-mean-square error in a change, were: density 1% low and 5% (45 cases); Young's modulus 18% low and 21% (29 cases); index 1% high and 3% (34 cases); dielectric constant κ 3% low and 37% (76 cases); Tauc gap 13% low and 23% (31 cases, and 1 with no value). Over amorphous materials of all sorts, they were 1% high and 2% for 50 bond lengths, and 1% high and 13% for 53 coordination numbers. No formation energy or thermal conductivity was compared. Those cases had ε∞ from VASP's finite field at one k-point, so the index and κ with our DFT code's ε∞ haven't been compared with measurements.", "properties": {"density": {"bar": "met", "least_change_taken_as_resolved": "12%"}, "Young's modulus": {"bar": "missed, with an error in a change of 21% (23% among films), against a bar of 11% and 64% for predicting no change", "least_change_taken_as_resolved": "26%"}, "refractive index": {"bar": "missed, with an error in a change of 4.1% among films, against a bar of 3.5% and 19% for predicting no change", "least_change_taken_as_resolved": "7%"}, "dielectric constant κ": {"bar": "missed, with an error in a change of 37% (45% among films), against a bar of 15% and 90% for predicting no change", "least_change_taken_as_resolved": "57%"}, "mean bond length": {"bar": "missed, with an error in a change of 2.7% among films, against a bar of 2% and 22% for predicting no change", "least_change_taken_as_resolved": "4%"}, "mean coordination number": {"bar": "missed, with an error in a change of 13% (15% among films), against a bar of 10% and 69% for predicting no change", "least_change_taken_as_resolved": "17%"}}}, "atoms_in_the_cell": {"Ge": 9, "In": 26, "O": 61, "Sn": 2}, "density_g_per_cm3": 6.277, "youngs_modulus_gpa": 106.324, "mean_coordination": 5.27, "mean_bond_length_angstrom": 2.077, "formation_energy_ev_per_atom": -1.788, "static_dielectric_constant": 13.629, "refractive_index": 2.073, "bulk_modulus_gpa": 106.452, "shear_modulus_gpa": 39.866, "electronic_dielectric_constant": 4.1, "hse06_gap_between_levels_at_gamma_ev": 2.501, "failures": [], "structure_from_the_learned_potential": {"cubic_cell_side_angstrom": 10.879, "positions_angstrom": {"Ge": [[10.543, 8.975, 4.349], [1.741, 0.782, 10.585], [8.572, 9.855, 8.329], [7.979, 4.43, 8.698], [7.855, 3.706, 4.062], [2.397, 6.121, 4.342], [4.347, 2.926, 0.944], [3.954, 1.191, 7.214], [6.665, 8.342, 1.349]], "In": [[6.612, 4.977, 0.888], [6.674, 9.218, 4.637], [3.343, 6.998, 7.445], [5.688, 6.145, 5.282], [3.808, 6.249, 1.62], [4.293, 3.198, 4.133], [7.542, 1.529, 0.868], [8.865, 6.516, 3.236], [5.316, 10.118, 9.685], [10.096, 3.94, 0.43], [0.497, 4.059, 3.325], [4.531, 10.815, 1.925], [2.669, 8.587, 10.154], [9.799, 9.584, 0.91], [10.493, 4.492, 6.41], [8.857, 7.358, 6.59], [0.909, 7.049, 1.696], [4.79, 4.265, 8.802], [1.013, 9.786, 7.494], [9.785, 1.622, 8.782], [3.051, 9.116, 4.616], [1.111, 1.548, 5.775], [6.811, 1.701, 6.579], [1.4, 1.092, 2.644], [6.251, 7.23, 8.839], [0.158, 6.762, 9.232]], "O": [[1.678, 7.992, 8.376], [7.62, 4.966, 2.699], [0.479, 4.805, 9.878], [9.912, 8.908, 7.644], [10.875, 0.662, 7.309], [4.394, 8.371, 8.757], [1.051, 3.198, 7.127], [7.98, 2.414, 2.82], [10.116, 7.321, 4.763], [0.081, 8.805, 2.647], [7.466, 7.206, 4.923], [10.708, 1.133, 4.113], [5.598, 5.705, 10.08], [10.443, 6.264, 7.372], [6.616, 3.395, 8.176], [9.192, 10.386, 9.885], [8.379, 2.393, 5.336], [0.326, 2.782, 1.788], [9.385, 4.599, 4.538], [7.337, 8.74, 7.715], [2.152, 2.544, 4.132], [4.917, 8.31, 5.235], [8.33, 4.916, 10.392], [4.762, 1.972, 2.482], [6.06, 9.447, 2.589], [8.998, 9.766, 4.655], [6.018, 3.037, 0.251], [8.145, 0.601, 7.795], [0.987, 9.611, 5.295], [5.338, 0.365, 7.901], [0.771, 10.849, 0.916], [2.97, 10.674, 3.302], [5.939, 0.403, 0.363], [3.494, 2.412, 8.381], [0.846, 2.082, 9.816], [2.914, 5.156, 8.283], [5.81, 6.851, 1.737], [8.674, 0.084, 2.001], [3.91, 5.238, 4.662], [10.303, 5.554, 1.942], [6.742, 8.632, 10.482], [2.389, 7.339, 5.678], [3.029, 1.403, 0.776], [4.781, 2.102, 5.939], [2.165, 10.513, 9.336], [0.033, 8.022, 10.846], [5.209, 6.067, 7.288], [1.077, 5.111, 4.996], [6.304, 4.099, 4.844], [4.063, 9.445, 0.44], [9.311, 3.556, 7.959], [3.411, 3.785, 10.535], [8.352, 8.01, 1.781], [2.036, 5.358, 2.653], [9.005, 2.322, 10.561], [2.698, 0.194, 6.499], [6.853, 0.351, 4.819], [2.773, 7.555, 3.153], [7.805, 6.016, 7.937], [4.599, 4.389, 2.021], [2.421, 6.812, 0.255]], "Sn": [[1.882, 3.626, 8.978], [8.688, 0.811, 3.934]]}}, "structure_relaxed_by_dft": {"cubic_cell_side_angstrom": 10.868, "positions_angstrom": {"Ge": [[10.531, 8.975, 4.346], [1.75, 0.784, 10.563], [8.564, 9.849, 8.298], [7.978, 4.425, 8.69], [7.847, 3.708, 4.056], [2.391, 6.115, 4.329], [4.331, 2.914, 0.949], [3.946, 1.196, 7.224], [6.652, 8.336, 1.35]], "In": [[6.6, 4.969, 0.89], [6.668, 9.211, 4.663], [3.341, 6.989, 7.431], [5.683, 6.132, 5.28], [3.8, 6.216, 1.586], [4.285, 3.198, 4.133], [7.531, 1.534, 0.866], [8.856, 6.516, 3.232], [5.319, 10.106, 9.677], [10.071, 3.941, 0.44], [0.502, 4.046, 3.316], [4.536, 10.801, 1.934], [2.677, 8.585, 10.14], [9.78, 9.576, 0.902], [10.488, 4.476, 6.401], [8.857, 7.339, 6.576], [0.907, 7.049, 1.695], [4.785, 4.253, 8.816], [1.025, 9.764, 7.474], [9.778, 1.612, 8.777], [3.049, 9.1, 4.603], [1.115, 1.545, 5.771], [6.8, 1.714, 6.573], [1.382, 1.076, 2.643], [6.241, 7.222, 8.821], [0.155, 6.755, 9.227]], "O": [[1.677, 7.981, 8.369], [7.62, 4.96, 2.685], [0.469, 4.8, 9.878], [9.908, 8.895, 7.623], [0.013, 0.656, 7.311], [4.394, 8.369, 8.741], [1.067, 3.192, 7.122], [7.969, 2.416, 2.809], [10.119, 7.314, 4.76], [0.077, 8.807, 2.641], [7.46, 7.196, 4.913], [10.688, 1.123, 4.116], [5.569, 5.715, 10.085], [10.431, 6.244, 7.373], [6.608, 3.391, 8.169], [9.188, 10.379, 9.863], [8.378, 2.396, 5.331], [0.32, 2.766, 1.779], [9.369, 4.613, 4.541], [7.327, 8.731, 7.679], [2.15, 2.531, 4.123], [4.909, 8.297, 5.235], [8.316, 4.933, 10.385], [4.772, 1.962, 2.493], [6.061, 9.44, 2.606], [8.978, 9.757, 4.659], [5.995, 3.032, 0.226], [8.144, 0.609, 7.764], [0.991, 9.62, 5.283], [5.339, 0.367, 7.896], [0.773, 10.831, 0.901], [2.948, 10.646, 3.277], [5.947, 0.389, 0.367], [3.485, 2.397, 8.419], [0.841, 2.083, 9.806], [2.908, 5.152, 8.273], [5.794, 6.844, 1.743], [8.672, 0.089, 1.999], [3.903, 5.236, 4.662], [10.298, 5.549, 1.946], [6.748, 8.617, 10.463], [2.376, 7.34, 5.671], [3.041, 1.398, 0.77], [4.764, 2.13, 5.954], [2.196, 10.509, 9.313], [0.021, 8.014, 10.837], [5.204, 6.05, 7.287], [1.074, 5.102, 4.989], [6.294, 4.095, 4.841], [4.08, 9.409, 0.46], [9.309, 3.546, 7.949], [3.379, 3.805, 10.552], [8.346, 8.004, 1.776], [2.04, 5.333, 2.634], [8.98, 2.336, 10.542], [2.706, 0.189, 6.486], [6.83, 0.362, 4.823], [2.761, 7.547, 3.133], [7.798, 6.014, 7.925], [4.611, 4.379, 2.032], [2.409, 6.809, 0.238]], "Sn": [[1.873, 3.632, 8.981], [8.668, 0.813, 3.932]]}}, "run_times": ["r²SCAN response to a field in our DFT code, 4 runs (98 to 101 atoms): 27 to 31 s each on one H100."]}